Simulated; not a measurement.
{"formula": "CsRb3Hg4Br12", "space_group": "R32", "property": "orbital make-up of the electronic states", "method": {"name": "r²SCAN+rVV10, with Löwdin's projections of the states", "program": "our DFT code", "known_error": "In our tests on 61 crystals, our DFT code and VASP agreed within 0.05 eV on a centre and 1 point on a share nine times in ten, but another choice of orbitals often changes a share by 10 to 60% of itself, and typically moves a centre by 0.1 eV, or by 0.3 for an early metal's d and 0.7 for a metal's p."}, "notes": ["Our DFT code projects the states on free atoms' orbitals, made orthogonal by Löwdin's method, and our own script averages over energy, so counts and shares are approximate.", "A shell's centre is the mean energy of the middle 80% of its filled states, over all its element's atoms, and its marks are the means around their 10% and 90% points. Its count includes its share of the bonds, so a formally empty shell has one too.", "Energies are from the valence-band top, and states are counted down to −17 eV. A shell may have gaps between its marks, so its centre is a mean and needn't be a level. Weight in a distant band can pull a mark far out, and the centre too.", "The shares of the highest filled and the lowest empty state are means over any states that are degenerate with them. Those within 0.3 eV can differ, since a flatter band nearby can outweigh that state.", "The empty d shell of Cs isn't projected on, so the other atoms' shares take in part of that weight.", "These states are calculated without spin–orbit coupling, which would split Br 4p, Cs 5p, Hg 5d and Rb 4p.", "The remaining notes are on the crystal's structure and ground state.", "The gap of a halide in r²SCAN+rVV10 is typically 25 to 35% too narrow, by our tests."], "caution": "Some of these results are doubtful; see the notes after them.", "values": {"filled_shells": {"Cs 5p": {"electrons_per_atom": 6.0, "centre_eV": -6.78, "lower_mark_eV": -6.8, "upper_mark_eV": -6.7}, "Rb 4p": {"electrons_per_atom": 6.0, "centre_eV": -9.1, "lower_mark_eV": -9.1, "upper_mark_eV": -9.1}, "Hg 5d": {"electrons_per_atom": 10.0, "centre_eV": -5.58, "lower_mark_eV": -5.8, "upper_mark_eV": -4.4}, "Br 4p": {"electrons_per_atom": 5.6, "centre_eV": -1.03, "lower_mark_eV": -3.0, "upper_mark_eV": -0.4}}, "shares_within_0.3_eV_of_the_valence_band_top_percent": {"Br 4p": 93, "Hg 5d": 6, "the rest": 1}, "shares_within_0.3_eV_of_the_conduction_band_bottom_percent": {"Br 4p": 32, "Hg 5d": 1, "the rest": 66}, "shares_of_the_highest_filled_state_percent": {"Br 4p": 98, "Hg 5d": 2, "the rest": 1}, "shares_of_the_lowest_empty_state_percent": {"Br 4p": 28, "Hg 5d": 2, "the rest": 70}}, "structure": {"cell": {"a": 16.698, "c": 11.524}, "sites": [["Cs", "3a", 0, 0, 0], ["Rb", "9d", 0.5241, 0, 0], ["Hg", "3b", 0, 0, 0.5], ["Hg", "9e", 0.4724, 0, 0.5], ["Br", "9e", 0.625, 0, 0.5], ["Br", "9e", 0.8477, 0, 0.5], ["Br", "18f", 0.0069, 0.1825, 0.1798]], "relaxed_in": "r²SCAN+rVV10", "starting_structure": "a calculated one from the Alexandria database"}, "ground_state": {"method": "r²SCAN+rVV10", "program": "our DFT code", "energy_above_hull_meV_per_atom": 142, "magnetic_order": "none"}, "notes_on_the_results": {"notes": ["The highest energy at which Cs 5p holds most of the states is −6.75 eV, and the next band begins 0.90 eV above that. The highest energy at which Rb 4p holds most of the states is −9.05 eV, and the next band begins 2.25 eV above that.", "The rest of the states lies in shells that aren't named, such as most elements' outer s, or in no orbital, as between the atoms. At the conduction-band bottom it is so large that the named shells are a poor description. Most metals' empty p shells aren't projected on, so their neighbours' counts and shares take in part of that weight."]}, "run_times": {"this_property": ["Our DFT code, r²SCAN+rVV10 single point with density of states (20 atoms, 3×3×3 k-mesh, 6×6×6 k-mesh for the density of states): 2.4 min on 16 vCPUs (Intel Xeon)."]}}